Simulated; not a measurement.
{"formula": "Li2Al2Si4O11(OH)2·H2O", "space_group": "P1", "property": "electric field gradients and quadrupole couplings", "method": {"name": "r²SCAN", "program": "dft", "known_error": "In our tests on 74 crystals, 83 quadrupole couplings of various elements lay typically 10% from the measured ones, and within 25% four times in five, though small ones can be far off."}, "notes": ["The gradients are for atoms at rest. Vzz is the tensor's principal value of largest size. A coupling is the size of eQVzz/h, for the isotope's tabulated quadrupole moment Q (Stone, IAEA, INDC(NDS)-0833, 2021). A site's number counts its element's sites in the structure's order.", "Our tests had no ²H. Where water or a CH₃, NH₃ or NH₄ group turns, a measured coupling is an average, and can be far smaller.", "The remaining notes are on the crystal's structure and ground state.", "The gap in r²SCAN is typically 20 to 30% too narrow, by our tests."], "caution": "Some of these results are doubtful; see the notes after them.", "values": {"sites": {"Li1": {"Vzz_1e21_V_per_m2": -0.184, "asymmetry": 0.62, "isotope": "7Li", "quadrupole_coupling_size_MHz": 0.178, "highest_NQR_line_MHz": 0.095}, "Li2": {"Vzz_1e21_V_per_m2": 0.015, "asymmetry": 0.43, "isotope": "7Li", "quadrupole_coupling_size_MHz": 0.014, "highest_NQR_line_MHz": 0.007}, "Al1": {"Vzz_1e21_V_per_m2": -1.42, "asymmetry": 0.34, "Vzz_axis": "at 18° to its shortest bond (to O)", "isotope": "27Al", "quadrupole_coupling_size_MHz": 5.02, "highest_NQR_line_MHz": 1.47}, "Al2": {"Vzz_1e21_V_per_m2": 2.22, "asymmetry": 0.75, "Vzz_axis": "at 64° to its shortest bond (to O)", "isotope": "27Al", "quadrupole_coupling_size_MHz": 7.88, "highest_NQR_line_MHz": 2.17}, "H1": {"Vzz_1e21_V_per_m2": 4.27, "asymmetry": 0.08, "isotope": "2H", "quadrupole_coupling_size_MHz": 0.295, "highest_NQR_line_MHz": 0.227}, "H2": {"Vzz_1e21_V_per_m2": 2.64, "asymmetry": 0.14, "isotope": "2H", "quadrupole_coupling_size_MHz": 0.182, "highest_NQR_line_MHz": 0.143}, "H3": {"Vzz_1e21_V_per_m2": 3.06, "asymmetry": 0.15, "isotope": "2H", "quadrupole_coupling_size_MHz": 0.212, "highest_NQR_line_MHz": 0.166}, "H4": {"Vzz_1e21_V_per_m2": 4.49, "asymmetry": 0.07, "isotope": "2H", "quadrupole_coupling_size_MHz": 0.31, "highest_NQR_line_MHz": 0.239}, "Si1": {"Vzz_1e21_V_per_m2": 1.84, "asymmetry": 0.67}, "Si2": {"Vzz_1e21_V_per_m2": 0.95, "asymmetry": 0.55}, "Si3": {"Vzz_1e21_V_per_m2": 5.26, "asymmetry": 0.69}, "Si4": {"Vzz_1e21_V_per_m2": 1.53, "asymmetry": 0.65}, "O1": {"Vzz_1e21_V_per_m2": 6.27, "asymmetry": 0.43, "isotope": "17O", "quadrupole_coupling_size_MHz": 3.88, "highest_NQR_line_MHz": 1.13}, "O2": {"Vzz_1e21_V_per_m2": 12.9, "asymmetry": 0.74, "isotope": "17O", "quadrupole_coupling_size_MHz": 8.0, "highest_NQR_line_MHz": 2.21}, "O3": {"Vzz_1e21_V_per_m2": 5.93, "asymmetry": 0.6, "isotope": "17O", "quadrupole_coupling_size_MHz": 3.67, "highest_NQR_line_MHz": 1.04}, "O4": {"Vzz_1e21_V_per_m2": 6.28, "asymmetry": 0.38, "isotope": "17O", "quadrupole_coupling_size_MHz": 3.89, "highest_NQR_line_MHz": 1.14}, "O5": {"Vzz_1e21_V_per_m2": 9.51, "asymmetry": 0.56, "isotope": "17O", "quadrupole_coupling_size_MHz": 5.89, "highest_NQR_line_MHz": 1.68}, "O6": {"Vzz_1e21_V_per_m2": 6.73, "asymmetry": 0.82, "isotope": "17O", "quadrupole_coupling_size_MHz": 4.16, "highest_NQR_line_MHz": 1.14}, "O7": {"Vzz_1e21_V_per_m2": 8.84, "asymmetry": 0.59, "isotope": "17O", "quadrupole_coupling_size_MHz": 5.47, "highest_NQR_line_MHz": 1.55}, "O8": {"Vzz_1e21_V_per_m2": -13.5, "asymmetry": 0.81, "isotope": "17O", "quadrupole_coupling_size_MHz": 8.36, "highest_NQR_line_MHz": 2.28}, "O9": {"Vzz_1e21_V_per_m2": 5.43, "asymmetry": 0.77, "isotope": "17O", "quadrupole_coupling_size_MHz": 3.36, "highest_NQR_line_MHz": 0.923}, "O10": {"Vzz_1e21_V_per_m2": 5.21, "asymmetry": 0.94, "isotope": "17O", "quadrupole_coupling_size_MHz": 3.22, "highest_NQR_line_MHz": 0.861}, "O11": {"Vzz_1e21_V_per_m2": 6.44, "asymmetry": 0.55, "isotope": "17O", "quadrupole_coupling_size_MHz": 3.98, "highest_NQR_line_MHz": 1.14}, "O12": {"Vzz_1e21_V_per_m2": 8.64, "asymmetry": 0.2, "isotope": "17O", "quadrupole_coupling_size_MHz": 5.35, "highest_NQR_line_MHz": 1.59}, "O13": {"Vzz_1e21_V_per_m2": 9.99, "asymmetry": 0.15, "isotope": "17O", "quadrupole_coupling_size_MHz": 6.18, "highest_NQR_line_MHz": 1.85}, "O14": {"Vzz_1e21_V_per_m2": -11.2, "asymmetry": 0.82, "isotope": "17O", "quadrupole_coupling_size_MHz": 6.96, "highest_NQR_line_MHz": 1.9}}}, "structure": {"cell": {"a": 4.95, "b": 7.528, "c": 8.412, "alpha": 68.09, "beta": 87.69, "gamma": 88.19}, "sites": [["Li", "1a", 0, 0, 0], ["Li", "1a", 0.4866, 0.2975, 0.4026], ["Al", "1a", 0.4751, 0.2279, 0.0877], ["Al", "1a", 0.9841, 0.2756, 0.5978], ["H", "1a", 0.424, 0.6695, 0.2647], ["H", "1a", 0.5353, 0.5509, 0.1611], ["H", "1a", 0.8354, 0.5676, 0.4058], ["H", "1a", 0.9736, 0.6668, 1.0294], ["Si", "1a", 0.3435, 0.6703, 0.8506], ["Si", "1a", 0.4865, 0.0888, 0.7949], ["Si", "1a", 0.8544, 0.6856, 0.6176], ["Si", "1a", 0.9752, 0.1019, 0.328], ["O", "1a", 0.1178, 0.2273, 0.4229], ["O", "1a", 0.128, 0.7487, 0.9969], ["O", "1a", 0.1698, 0.1017, 0.1686], ["O", "1a", 0.1743, 0.169, 0.778], ["O", "1a", 0.0659, 0.6293, 0.7659], ["O", "1a", 0.4508, 0.4759, 0.0049], ["O", "1a", 0.5154, 0.8693, 0.8142], ["O", "1a", 0.5615, 0.5739, 0.2693], ["O", "1a", 0.6231, 0.1145, 0.9569], ["O", "1a", 0.6483, 0.2143, 0.6196], ["O", "1a", 0.6821, 0.1917, 0.2615], ["O", "1a", 0.5493, 0.6373, 0.681], ["O", "1a", 0.9206, 0.8885, 0.4676], ["O", "1a", 0.9456, 0.5361, 0.5088]], "relaxed_in": "r²SCAN", "starting_structure": "a calculated one from the Materials Project"}, "ground_state": {"method": "r²SCAN", "program": "dft", "energy_above_hull_meV_per_atom": 84, "magnetic_order": "none"}, "notes_on_the_results": {"notes": ["By Löwdin's projections, Al1's p orbital along the axis of Vzz holds 0.41 electrons, and the two across it 0.37 each on average; Al2's p orbital along the axis of Vzz holds 0.36 electrons, and the two across it 0.38 each on average. These counts move charge from anions to cations, so they compare only between sites with like neighbours, and to about 0.03 electron. In our tests an imbalance of under 0.2 electron followed the gradient poorly.", "Where the asymmetry is near 1, Vzz's sign and axis say little.", "The remaining notes are on the crystal's structure and ground state.", "The crystal's relaxation moved far from the starting structure.", "Another structure of this formula, a measured one (COD 9005576) in space group P1 too but with its atoms arranged differently, lies 82 meV per atom below the crystal."]}, "run_times": {"this_property": ["r²SCAN single point with electric field gradients (26 atoms, 144 k-points): 17 s on 16 vCPUs (AMD EPYC).", "r²SCAN single point (26 atoms, 144 k-points): 26 s on 16 vCPUs (AMD EPYC).", "Together these used 11 vCPU-minutes."]}}